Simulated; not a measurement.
{"formula": "YSc5Se6", "space_group": "C2/m", "property": "plasma frequency and Fermi velocity", "method": {"name": "r²SCAN", "program": "The DFT code and BoltzTraP2 26.3.1", "known_error": "In our tests on 28 metals, its plasma frequencies missed the measured ones by 13% in the median and were mostly too high, most of all in the magnets Fe and FeSn, at 1.7 and 2.6 times the measured."}, "notes": ["The sums over the Fermi surface are at 300 K, without spin–orbit coupling. The plasma frequency is Drude's, unscreened. All electrons are taken to have one mean free path λ, which isn't calculated. Correlations that make electrons heavier are left out."], "caution": "Some of these results are doubtful; see the notes after them.", "values": {"plasma_frequency_eV": 5.05, "rms_fermi_velocity_1e5_m_per_s": 5.92, "resistivity_times_mean_free_path_1e-16_ohm_m2": 12.0, "lowest_plasma_frequency_eV": 4.68, "highest_plasma_frequency_eV": 5.26, "resistivity_times_mean_free_path_along_best_axis_1e-16_ohm_m2": 11.2, "resistivity_times_mean_free_path_along_worst_axis_1e-16_ohm_m2": 13.4}, "structure": {"cell": {"a": 6.747, "b": 11.71, "c": 6.756, "beta": 109.51}, "sites": [["Y", "2a", 0, 0, 0], ["Sc", "2d", 0, 0.5, 0.5], ["Sc", "4g", 0, 0.3348, 0], ["Sc", "4h", 0, 0.16, 0.5], ["Se", "4i", 0.2585, 0, 0.7473], ["Se", "8j", 0.2434, 0.3281, 0.7436]], "relaxed_in": "r²SCAN", "starting_structure": "a calculated one from the Alexandria database"}, "ground_state": {"method": "r²SCAN", "program": "dft", "energy_above_hull_meV_per_atom": 36, "magnetic_order": "none"}, "notes_on_the_results": {"notes": ["The plasma frequency is 5.26 eV at 15° from the normal to the bc plane, 5.21 at 15° from c and 4.68 along b, with a root mean square of 5.05. On their own k-mesh, these sums have 0.59 states per eV and atom at the Fermi level.", "The resistivity times λ is 11.2 × 10⁻¹⁶ Ω m² at 5° from [101], 11.5 at 5° from [10−1] and 13.4 along b, with a harmonic mean of 12.0.", "A check of the slopes at some points suggests that the interpolation makes the plasma frequency about 4% too low."]}, "run_times": {"this_property": ["r²SCAN single point with band energies, 21 runs (12 atoms, 192 k-points): from 15 s (bands at 94 k-points) to 91 s (bands at 1,736 k-points) on 16 vCPUs (AMD EPYC), summing to 20 min.", "BoltzTraP2, band interpolation and Boltzmann transport, 4 runs (12 atoms): from 7 s (8 bands, 94 irreducible k-points) to 13 s (9 bands, 1,686 irreducible k-points) on 4 vCPUs, summing to 38 s.", "BoltzTraP2, band interpolation and Boltzmann transport, 2 runs (12 atoms, 9 bands): 85 s (4,906 irreducible k-points) and 15 min (15,620 irreducible k-points) on 32 vCPUs (AMD EPYC).", "Together these used 14 vCPU-hours."]}}